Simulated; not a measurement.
{"subject": "A step of wet etching: the Si–O bond of Si(OH)₃–OH, attacked in water by HF with HCl, with 3 further water molecules", "context": "The molecule can be a dissolved product of etching. The etchant is met in HF–HCl cleans. Clusters and etchants are crossed systematically, so this needn't be a workable etch, and one step's rate isn't a film's etch rate.", "cluster_smiles": "O[Si:1](O)(O)[OH:2]", "etchant_smiles": "[FH:3].Cl", "numbered_atoms": "1 is the centre, 2 leaves it, and 3 or an atom like it attacks. Protons on N, O, S and halogens are free to move, so the names are of the starting forms.", "total_charge": 0, "method": {"search": "A learned potential (OrbMol-v2), with a correction for the solvent that we fitted to DFT, searched at random for the complexes, intermediates and saddles, with protons passing directly or by way of the other molecules. It kept only paths on which the named etchant breaks the named bond, though a water may bind the centre too, and which leave the cluster's other bonds whole. So an attack by another of the molecules, on another bond or on a capping group may be faster. Most of that search ran on a quicker network that we taught to copy the potential, which then refined the lowest. All structures are closed shells, so no path by way of radicals, or of the solid's own electrons and holes, was searched.", "structures_and_vibrations": "B3LYP-D4 in PySCF, in a C-PCM continuum of water with SMD's radii (but at least 2 Å for metals), then converged the lowest candidates, followed each saddle downhill to both its ends by relaxations in short steps, and gave the vibrations, by differences of its forces. Its basis is def2-SVP on H to F, and def2-TZVP on heavier atoms without the main groups' f functions, with diffuse functions on N, chalcogens and halogens. Every structure, vibration and energy here is from DFT or beyond. ", "energies": "Final energies are single points by PySCF, in the def2-TZVPD basis with density fitting, in SMD's continuum of water at 25 °C, with SMD18's radii for Br and I and at least 2 Å for each metal. Elements past Kr have def2's scalar-relativistic core potentials, and there is no other relativity, no spin–orbit coupling and no counterpoise correction. The second continuum is C-PCM, with 1.2 times the van der Waals radii (1.32 Å for H, and at least 2.4 Å for metals) and no surface tensions. The values in a vacuum are on the same structures. There most ions with two or more negative charges don't bind their last electrons, which only the basis holds in. CCSD(T) is a composite estimate of its basis limit in a vacuum, with ωB97M-V's solvation energy added: Hartree–Fock in quadruple zeta, MP2's correlation extrapolated from triple and quadruple zeta (both by PySCF), and Psi4's DLPNO-CCSD(T) less its local MP2 in triple zeta, with its normal cut-offs, but for a tight one on pairs and looser ones on triples. The bases are jun-cc-pV(n+d)Z for H, B to F and Al to Cl, cc-pwCVnZ for the d block, and aug-cc-pwCVnZ less its highest diffuse shell for the heavier p block, with core potentials from Cu on. The d block's outer cores and the heavier p block's d shells are correlated, and other cores are frozen. On 14 small reactions of ours, the local approximation was 0.014 eV (0.6% of their mean size) from canonical CCSD(T) on average, and at most 0.04 eV (3%), and bound every complex a little too weakly.", "charges_and_bond_orders": "Charges, Wiberg's bond orders (both in intrinsic atomic orbitals) and frontier levels are ωB97M-V's in SMD. Atoms are numbered by their lines in that point's own structure, and angles are in degrees.", "free_energies": "A free energy adds to each method's energy the zero-point and thermal terms of a rigid rotor and harmonic oscillator, with Grimme's free-rotor entropy for soft modes, at 1 mol/L. Each state is the lowest arrangement that was found for it, with no symmetry number or entropy of conformers, so values are for one bond. Changes of conformer and of hydrogen bonds, the moves of protons away from an intermediate's centre or within the reactants' and products' complexes, and a metal's uptake of water are all taken to be fast.", "barriers_and_rates": "The barrier is the largest rise in free energy along the path, from the separate reactants, their complex, or any intermediate that is reached before that rise's top. B3LYP-D4, with estimated thermal terms, judges which minima off the path are so reached. But where such a minimum seemed deep enough to raise the barrier, and its way in lay within about 30 kJ/mol of that top, ωB97M-V at 25 °C settles it for all methods. Every method's barrier is along the path that is lowest by ωB97M-V, which needn't be its own lowest. Rates are Eyring's, with no tunnelling or recrossing. The continuum is that of pure water at 25 °C at every temperature, which is a rough stand-in for a hot or concentrated bath, and its own entropy is counted in the energy. Bringing molecules together costs a gas's entropy here, so a barrier from the separate reactants probably grows too fast with temperature, by roughly 15 kJ/mol in 100 K, and these rates give no reliable activation energy."}, "known_errors": "These calculations missed their check against measurements, in every method. On 31 measured rates of molecules in water, ωB97M-V's barriers are 13 kJ/mol (17%) off on average, which is over a hundredfold in rate. It orders 49 of 53 clearly different pairs of molecules' rates rightly, but its differences are about as far off as the measured ones are large. Against 19 etch rates of Si, Ge and their compounds, each taken as one site's barrier, it's 27 kJ/mol (30%) off, and orders only 16 of 21 clear pairs rightly, so it doesn't predict selectivities. Its 22 activation energies are 30 kJ/mol (51%) too low on average. No molecule tested an oxidation, fluoride's attack on Si, or any bond of Si or Ge but Si–O, and nothing tested HfO₂, ZrO₂, a low-k film or any III–V compound but AlN. For Si–O bonds, ωB97M-V's barriers are 13 kJ/mol (19%) too high on average for four methylsiloxanes with H₃O⁺ and OH⁻, but 30 (30%) too low against six etch rates of silica. In our own tests, three new searches in place of the one, with an earlier and less thorough way of following them up, moved 102 barriers by 4 kJ/mol (6%) on average, 13 of them by over 10, and by at most 26. Converging and vibrating the structures again in a triple-zeta basis on every atom moved 21 smaller cases' barriers by 1.2 kJ/mol (1.4%) on average, and by at most 4. The forces leave out the grid's response. Adding it, on a finer grid, moved 34 structures' free energies by 0.3 kJ/mol on average (0.4% of a typical barrier), and by at most 3.", "separate_reactants": {"about": "The zero of every level is the cluster alone at 1 mol/L, and the etchant together with its waters at 1 mol/L, each in the continuum. That leaves out the coming together of Cl⁻, H₃O⁺ and HF from a dilute bath, whose free energy is +45 kJ/mol by ωB97M-V at 1 mol/L, from three waters round each.", "cluster": {"centre": "Si2", "centre's_charge": 1.97, "centre's_neighbours": [{"atoms": "Si2–O5", "group": "OH, which leaves", "length_ang": 1.635, "bond_order": 0.75, "charge": -0.92, "hydrogen_bonds_accepted": 0}, {"atoms": "Si2–O1", "group": "OH", "length_ang": 1.635, "bond_order": 0.75, "charge": -0.92, "hydrogen_bonds_accepted": 0, "angle_from_the_leaving_atom": 114}, {"atoms": "Si2–O3", "group": "OH", "length_ang": 1.635, "bond_order": 0.75, "charge": -0.92, "hydrogen_bonds_accepted": 0, "angle_from_the_leaving_atom": 101}, {"atoms": "Si2–O4", "group": "OH", "length_ang": 1.635, "bond_order": 0.75, "charge": -0.92, "hydrogen_bonds_accepted": 0, "angle_from_the_leaving_atom": 114}], "highest_filled_eV": -11.397, "lowest_empty_eV": 0.559}, "etchant_with_its_waters": {"molecules": "Cl⁻ + HF + H₃O⁺ + 2 H₂O", "highest_filled_eV": -9.801, "imaginary_modes_counted_as_real_per_cm": ["38i"]}}, "mechanism": "associative: the centre takes a new group, and the bond breaks afterwards", "lowest_path_found": [{"point": "the reactants' complex", "molecules": "SiH₄O₄ + HF + Cl⁻ + H₃O⁺ + 2 H₂O", "free_energy_at_25_C_kJ_per_mol": {"ωB97M-V": 11.8, "PBE0-D3(BJ)": 5.7, "r²SCAN-D4": 6.4, "LC-ωPBE-D3(BJ)": 12.9, "CCSD(T)": 12.0, "ωB97M-V in C-PCM": 10.3}, "energy_without_thermal_terms_by_ωB97M-V_kJ_per_mol": -50.3, "centre": "Si2", "centre's_charge": 1.97, "centre's_neighbours": [{"atoms": "Si2–O5", "group": "OH, which leaves", "length_ang": 1.654, "bond_order": 0.69, "charge": -0.87, "hydrogen_bonds_accepted": 1}, {"atoms": "Si2–O1", "group": "OH", "length_ang": 1.644, "bond_order": 0.71, "charge": -0.88, "hydrogen_bonds_accepted": 1, "angle_from_the_leaving_atom": 104}, {"atoms": "Si2–O3", "group": "OH", "length_ang": 1.628, "bond_order": 0.77, "charge": -0.91, "hydrogen_bonds_accepted": 0, "angle_from_the_leaving_atom": 111}, {"atoms": "Si2–O4", "group": "OH", "length_ang": 1.614, "bond_order": 0.8, "charge": -0.92, "hydrogen_bonds_accepted": 0, "angle_from_the_leaving_atom": 115}]}, {"point": "saddle 1", "what": "Between the two ends of its descents, Si2–F6 forms and H19 moves from F6 to O9.", "unstable_mode_per_cm": "170i", "that_mode_mostly_changes": ["Si2–F6", "F6–H19"], "free_energy_at_25_C_kJ_per_mol": {"ωB97M-V": 55.8, "PBE0-D3(BJ)": 59.4, "r²SCAN-D4": 52.6, "LC-ωPBE-D3(BJ)": 61.0, "CCSD(T)": 59.9, "ωB97M-V in C-PCM": 60.8}, "energy_without_thermal_terms_by_ωB97M-V_kJ_per_mol": -16.6, "centre": "Si2", "centre's_charge": 1.91, "centre's_neighbours": [{"atoms": "Si2–O5", "group": "OH, which leaves", "length_ang": 1.68, "bond_order": 0.66, "charge": -0.86, "hydrogen_bonds_accepted": 1}, {"atoms": "Si2–O1", "group": "OH", "length_ang": 1.648, "bond_order": 0.74, "charge": -0.91, "hydrogen_bonds_accepted": 0, "angle_from_the_leaving_atom": 118}, {"atoms": "Si2–O3", "group": "OH", "length_ang": 1.647, "bond_order": 0.75, "charge": -0.91, "hydrogen_bonds_accepted": 0, "angle_from_the_leaving_atom": 116}, {"atoms": "Si2–O4", "group": "OH", "length_ang": 1.688, "bond_order": 0.64, "charge": -0.9, "hydrogen_bonds_accepted": 1, "angle_from_the_leaving_atom": 97}, {"atoms": "Si2–F6", "group": "F", "length_ang": 2.111, "bond_order": 0.25, "charge": -0.61, "hydrogen_bonds_accepted": 1, "angle_from_the_leaving_atom": 82}], "other_changing_bonds": [{"atoms": "F6–H19", "length_ang": 1.306, "bond_order": 0.27}, {"atoms": "O9–H19", "length_ang": 1.086, "bond_order": 0.55}], "other_imaginary_modes_counted_as_real_per_cm": ["15i"]}, {"point": "intermediate 1", "what": "an adduct", "molecules": "SiH₄O₄F⁻ + Cl⁻ + 2 H₃O⁺ + H₂O", "free_energy_at_25_C_kJ_per_mol": {"ωB97M-V": 33.0, "PBE0-D3(BJ)": 32.8, "r²SCAN-D4": 26.9, "LC-ωPBE-D3(BJ)": 35.1, "CCSD(T)": 32.6, "ωB97M-V in C-PCM": 31.9}, "energy_without_thermal_terms_by_ωB97M-V_kJ_per_mol": -38.8, "centre": "Si2", "centre's_charge": 1.93, "centre's_neighbours": [{"atoms": "Si2–O5", "group": "OH, which leaves", "length_ang": 1.681, "bond_order": 0.68, "charge": -0.88, "hydrogen_bonds_accepted": 1}, {"atoms": "Si2–O1", "group": "OH", "length_ang": 1.711, "bond_order": 0.6, "charge": -0.82, "hydrogen_bonds_accepted": 1, "angle_from_the_leaving_atom": 118}, {"atoms": "Si2–O3", "group": "OH", "length_ang": 1.756, "bond_order": 0.53, "charge": -0.85, "hydrogen_bonds_accepted": 1, "angle_from_the_leaving_atom": 89}, {"atoms": "Si2–O4", "group": "OH", "length_ang": 1.671, "bond_order": 0.72, "charge": -0.92, "hydrogen_bonds_accepted": 0, "angle_from_the_leaving_atom": 123}, {"atoms": "Si2–F6", "group": "F", "length_ang": 1.731, "bond_order": 0.49, "charge": -0.66, "hydrogen_bonds_accepted": 0, "angle_from_the_leaving_atom": 90}], "imaginary_modes_counted_as_real_per_cm": ["28i"]}, {"point": "saddle 2", "what": "Between the two ends of its descents, H16 moves from O10 to O9 and H20 moves from O9 to O1.", "unstable_mode_per_cm": "533i", "that_mode_mostly_changes": ["O10–H16", "O9–H16"], "free_energy_at_25_C_kJ_per_mol": {"ωB97M-V": 41.0, "PBE0-D3(BJ)": 39.3, "r²SCAN-D4": 31.5, "LC-ωPBE-D3(BJ)": 42.4, "CCSD(T)": 43.4, "ωB97M-V in C-PCM": 41.7}, "energy_without_thermal_terms_by_ωB97M-V_kJ_per_mol": -27.2, "centre": "Si2", "centre's_charge": 1.93, "centre's_neighbours": [{"atoms": "Si2–O5", "group": "OH, which leaves", "length_ang": 1.672, "bond_order": 0.72, "charge": -0.92, "hydrogen_bonds_accepted": 0}, {"atoms": "Si2–O1", "group": "OH", "length_ang": 1.744, "bond_order": 0.55, "charge": -0.88, "hydrogen_bonds_accepted": 1, "angle_from_the_leaving_atom": 91}, {"atoms": "Si2–O3", "group": "OH", "length_ang": 1.687, "bond_order": 0.66, "charge": -0.88, "hydrogen_bonds_accepted": 1, "angle_from_the_leaving_atom": 124}, {"atoms": "Si2–O4", "group": "OH", "length_ang": 1.715, "bond_order": 0.6, "charge": -0.82, "hydrogen_bonds_accepted": 1, "angle_from_the_leaving_atom": 119}, {"atoms": "Si2–F6", "group": "F", "length_ang": 1.737, "bond_order": 0.49, "charge": -0.66, "hydrogen_bonds_accepted": 0, "angle_from_the_leaving_atom": 91}], "other_changing_bonds": [{"atoms": "O1–H20", "length_ang": 1.506, "bond_order": 0.2}, {"atoms": "O9–H16", "length_ang": 1.186, "bond_order": 0.44}, {"atoms": "O9–H20", "length_ang": 1.034, "bond_order": 0.64}, {"atoms": "O10–H16", "length_ang": 1.233, "bond_order": 0.4}]}, {"point": "intermediate 2", "what": "an adduct", "molecules": "SiH₅O₄F + Cl⁻ + H₃O⁺ + 2 H₂O", "free_energy_at_25_C_kJ_per_mol": {"ωB97M-V": 14.1, "PBE0-D3(BJ)": 20.9, "r²SCAN-D4": 17.3, "LC-ωPBE-D3(BJ)": 20.6, "CCSD(T)": 11.5, "ωB97M-V in C-PCM": 16.2}, "energy_without_thermal_terms_by_ωB97M-V_kJ_per_mol": -65.6, "note": "It's the same molecule as intermediate 3, but for its conformer and any protons away from the centre, with a like group named as the one that leaves. So no saddle need be crossed between them.", "centre": "Si2", "centre's_charge": 1.94, "centre's_neighbours": [{"atoms": "Si2–O5", "group": "OH, which leaves", "length_ang": 1.66, "bond_order": 0.72, "charge": -0.92, "hydrogen_bonds_accepted": 0}, {"atoms": "Si2–O1", "group": "OH", "length_ang": 1.691, "bond_order": 0.64, "charge": -0.85, "hydrogen_bonds_accepted": 1, "angle_from_the_leaving_atom": 118}, {"atoms": "Si2–O3", "group": "OH₂", "length_ang": 1.859, "bond_order": 0.41, "charge": -0.71, "hydrogen_bonds_accepted": 0, "angle_from_the_leaving_atom": 86}, {"atoms": "Si2–O4", "group": "OH", "length_ang": 1.66, "bond_order": 0.72, "charge": -0.92, "hydrogen_bonds_accepted": 0, "angle_from_the_leaving_atom": 123}, {"atoms": "Si2–F6", "group": "F", "length_ang": 1.702, "bond_order": 0.52, "charge": -0.64, "hydrogen_bonds_accepted": 0, "angle_from_the_leaving_atom": 94}]}, {"point": "intermediate 3", "what": "an adduct", "molecules": "SiH₅O₄F + Cl⁻ + H₃O⁺ + 2 H₂O", "free_energy_at_25_C_kJ_per_mol": {"ωB97M-V": 11.3, "PBE0-D3(BJ)": 17.6, "r²SCAN-D4": 14.7, "LC-ωPBE-D3(BJ)": 18.8, "CCSD(T)": 8.2, "ωB97M-V in C-PCM": 14.9}, "energy_without_thermal_terms_by_ωB97M-V_kJ_per_mol": -65.9, "note": "It's the same molecule as intermediate 2, but for its conformer and any protons away from the centre, with a like group named as the one that leaves. So no saddle need be crossed between them.", "centre": "Si2", "centre's_charge": 1.94, "centre's_neighbours": [{"atoms": "Si2–O5", "group": "OH₂, which leaves", "length_ang": 1.991, "bond_order": 0.34, "charge": -0.71, "hydrogen_bonds_accepted": 0}, {"atoms": "Si2–O1", "group": "OH", "length_ang": 1.682, "bond_order": 0.65, "charge": -0.86, "hydrogen_bonds_accepted": 1, "angle_from_the_leaving_atom": 86}, {"atoms": "Si2–O3", "group": "OH", "length_ang": 1.655, "bond_order": 0.73, "charge": -0.92, "hydrogen_bonds_accepted": 0, "angle_from_the_leaving_atom": 87}, {"atoms": "Si2–O4", "group": "OH", "length_ang": 1.646, "bond_order": 0.75, "charge": -0.93, "hydrogen_bonds_accepted": 0, "angle_from_the_leaving_atom": 88}, {"atoms": "Si2–F6", "group": "F", "length_ang": 1.672, "bond_order": 0.53, "charge": -0.64, "hydrogen_bonds_accepted": 0, "angle_from_the_leaving_atom": 178}]}, {"point": "saddle 3", "what": "Between the two ends of its descents, Si2–O5 breaks.", "unstable_mode_per_cm": "133i", "that_mode_mostly_changes": ["Si2–O5"], "free_energy_at_25_C_kJ_per_mol": {"ωB97M-V": 12.8, "PBE0-D3(BJ)": 20.2, "r²SCAN-D4": 17.3, "LC-ωPBE-D3(BJ)": 22.5, "CCSD(T)": 10.4, "ωB97M-V in C-PCM": 13.8}, "energy_without_thermal_terms_by_ωB97M-V_kJ_per_mol": -63.2, "centre": "Si2", "centre's_charge": 1.96, "centre's_neighbours": [{"atoms": "Si2–O5", "group": "OH₂, which leaves", "length_ang": 2.22, "bond_order": 0.24, "charge": -0.74, "hydrogen_bonds_accepted": 0}, {"atoms": "Si2–O1", "group": "OH", "length_ang": 1.669, "bond_order": 0.67, "charge": -0.86, "hydrogen_bonds_accepted": 1, "angle_from_the_leaving_atom": 82}, {"atoms": "Si2–O3", "group": "OH", "length_ang": 1.631, "bond_order": 0.77, "charge": -0.92, "hydrogen_bonds_accepted": 0, "angle_from_the_leaving_atom": 86}, {"atoms": "Si2–O4", "group": "OH", "length_ang": 1.643, "bond_order": 0.75, "charge": -0.92, "hydrogen_bonds_accepted": 0, "angle_from_the_leaving_atom": 82}, {"atoms": "Si2–F6", "group": "F", "length_ang": 1.648, "bond_order": 0.56, "charge": -0.62, "hydrogen_bonds_accepted": 0, "angle_from_the_leaving_atom": 177}]}, {"point": "the products' complex", "molecules": "SiH₃O₃F + H₃O⁺ + Cl⁻ + 3 H₂O", "free_energy_at_25_C_kJ_per_mol": {"ωB97M-V": -14.6, "PBE0-D3(BJ)": -15.3, "r²SCAN-D4": -15.4, "LC-ωPBE-D3(BJ)": -8.2, "CCSD(T)": -19.8, "ωB97M-V in C-PCM": -13.2}, "energy_without_thermal_terms_by_ωB97M-V_kJ_per_mol": -86.3, "centre": "Si2", "centre's_charge": 2.0, "centre's_neighbours": [{"atoms": "Si2–O5", "group": "OH₃, which leaves", "length_ang": 4.031, "bond_order": 0, "charge": -0.59, "hydrogen_bonds_accepted": 0}, {"atoms": "Si2–O1", "group": "OH", "length_ang": 1.627, "bond_order": 0.75, "charge": -0.91, "hydrogen_bonds_accepted": 1}, {"atoms": "Si2–O3", "group": "OH", "length_ang": 1.622, "bond_order": 0.78, "charge": -0.93, "hydrogen_bonds_accepted": 0}, {"atoms": "Si2–O4", "group": "OH", "length_ang": 1.619, "bond_order": 0.78, "charge": -0.93, "hydrogen_bonds_accepted": 0}, {"atoms": "Si2–F6", "group": "F", "length_ang": 1.61, "bond_order": 0.62, "charge": -0.59, "hydrogen_bonds_accepted": 0}]}], "barrier": {"at_25_C_kJ_per_mol": {"ωB97M-V": 55.8, "PBE0-D3(BJ)": 59.4, "r²SCAN-D4": 52.6, "LC-ωPBE-D3(BJ)": 61.0, "CCSD(T)": 59.9, "ωB97M-V in C-PCM": 60.8}, "range_over_the_methods_kJ_per_mol": 8.4, "that_range_as_percent_of_ωB97M-V's_barrier": 15, "by_ωB97M-V_it_runs": "from the separate reactants to saddle 1", "its_parts_by_ωB97M-V_kJ_per_mol": {"energy_in_a_vacuum": -59.1, "the_continuum": 42.5, "zero_point_energy": 18.1, "thermal_enthalpy": -2.6, "minus_T_times_entropy": 56.9}, "the_same_rise_by_the_structures'_B3LYP-D4_kJ_per_mol": 59.3}, "rates": [{"celsius": 25, "barrier_by_ωB97M-V_kJ_per_mol": 55.8, "log10_of_the_rate_per_second_with_1_mol_per_L_of_etchant_with_its_parts_together": {"ωB97M-V": 3.0, "PBE0-D3(BJ)": 2.4, "r²SCAN-D4": 3.6, "LC-ωPBE-D3(BJ)": 2.1, "CCSD(T)": 2.3, "ωB97M-V in C-PCM": 2.1}}, {"celsius": 80, "barrier_by_ωB97M-V_kJ_per_mol": 66.5, "log10_of_the_rate_per_second_with_1_mol_per_L_of_etchant_with_its_parts_together": {"ωB97M-V": 3.0, "PBE0-D3(BJ)": 2.5, "r²SCAN-D4": 3.5, "LC-ωPBE-D3(BJ)": 2.3, "CCSD(T)": 2.4, "ωB97M-V in C-PCM": 2.3}}], "another_path": {"mechanism": "associative: the centre takes a new group, and the bond breaks afterwards", "points": ["the reactants' complex", {"point": "saddle 4", "what": "Between the two ends of its descents, Si2–F6 forms, H17 moves from O8 to O5, H18 moves from O9 to O8 and H21 moves from F6 to O10.", "unstable_mode_per_cm": "186i", "that_mode_mostly_changes": ["Si2–F6", "F6–H21"], "free_energy_at_25_C_kJ_per_mol": {"ωB97M-V": 61.3, "PBE0-D3(BJ)": 64.9, "r²SCAN-D4": 56.8, "LC-ωPBE-D3(BJ)": 67.2, "CCSD(T)": 67.8, "ωB97M-V in C-PCM": 67.4}, "energy_without_thermal_terms_by_ωB97M-V_kJ_per_mol": -11.4, "centre": "Si2", "centre's_charge": 1.91, "centre's_neighbours": [{"atoms": "Si2–O5", "group": "OH, which leaves", "length_ang": 1.723, "bond_order": 0.57, "charge": -0.85, "hydrogen_bonds_accepted": 1}, {"atoms": "Si2–O1", "group": "OH", "length_ang": 1.666, "bond_order": 0.7, "charge": -0.89, "hydrogen_bonds_accepted": 1, "angle_from_the_leaving_atom": 96}, {"atoms": "Si2–O3", "group": "OH", "length_ang": 1.646, "bond_order": 0.75, "charge": -0.91, "hydrogen_bonds_accepted": 0, "angle_from_the_leaving_atom": 96}, {"atoms": "Si2–O4", "group": "OH", "length_ang": 1.641, "bond_order": 0.74, "charge": -0.93, "hydrogen_bonds_accepted": 0, "angle_from_the_leaving_atom": 95}, {"atoms": "Si2–F6", "group": "F", "length_ang": 2.086, "bond_order": 0.26, "charge": -0.6, "hydrogen_bonds_accepted": 1, "angle_from_the_leaving_atom": 178}], "other_changing_bonds": [{"atoms": "O5–H17", "length_ang": 1.454, "bond_order": 0.23}, {"atoms": "F6–H21", "length_ang": 1.287, "bond_order": 0.28}, {"atoms": "O8–H17", "length_ang": 1.058, "bond_order": 0.6}, {"atoms": "O8–H18", "length_ang": 1.056, "bond_order": 0.6}, {"atoms": "O9–H18", "length_ang": 1.467, "bond_order": 0.23}, {"atoms": "O10–H21", "length_ang": 1.095, "bond_order": 0.54}]}, "intermediate 3", "saddle 3", "the products' complex"], "barrier_at_25_C_kJ_per_mol": {"ωB97M-V": 61.3, "PBE0-D3(BJ)": 64.9, "r²SCAN-D4": 56.8, "LC-ωPBE-D3(BJ)": 67.2, "CCSD(T)": 67.8, "ωB97M-V in C-PCM": 67.4}}, "net_reaction": {"about": "That bond's reaction with the neutral reagent, between separate molecules in the continuum with no explicit water, each at 1 mol/L but for water, which is pure. Against eight measured equilibria, ωB97M-V's net reactions are 28 kJ/mol (109%) too favourable for the four in which HF replaces a borate's OH, and 6 (47%) off on average for the rest. Against the NBS tables (Wagman et al., J. Phys. Chem. Ref. Data 11, Suppl. 2, 1982), ωB97M-V in SMD hydrates a lone HF 14 kJ/mol (43%) too weakly, and a water 4 kJ/mol (16%) too strongly, which by itself makes the side with HF too high.", "smiles": "F + O[Si](O)(O)O >> O + O[Si](O)(O)F", "free_energy_at_25_C_kJ_per_mol": {"ωB97M-V": -34.2, "PBE0-D3(BJ)": -32.8, "r²SCAN-D4": -36.2, "LC-ωPBE-D3(BJ)": -33.0, "CCSD(T)": -35.1, "ωB97M-V in C-PCM": -31.8}, "energy_without_thermal_terms_by_ωB97M-V_kJ_per_mol": -40.0}, "other_saddles_or_held_points": {"about": "These are the structures' own B3LYP-D4 energies, with no thermal terms, above the reactants' complex. None is on the paths above.", "list": [{"between": ["the reactants' complex", "intermediate 2"], "is_a_saddle": true, "energy_kJ_per_mol": 55.1, "changing_bonds_ang": ["Si–F 2.08", "O–H 1.44", "F–H 1.29", "O–H 1.47", "O–H 1.09", "O–H 1.06", "O–H 1.05"]}]}, "starts_in_the_search": 9345, "series": ["Si–OH, with OH or OSiH₃ on the centre, in which what changes is the number of OSiH₃ groups on the centre", "Si–OH, with OH or F on the centre, in which what changes is the number of F groups on the centre", "Si(OH)₃ bound to a precursor's leftover group, in which what changes is the group that leaves", "Si–OH, with OH or CH₃ on the centre, in which what changes is the number of CH₃ groups on the centre", "Si(OH)₃–OH with each etchant"], "structures_ang": {"the separate cluster": ["O -0.570 -1.533 0.011", "Si 0.000 -0.001 0.001", "O -1.111 1.107 -0.460", "O 1.263 -0.134 -1.029", "O 0.416 0.558 1.480", "H -1.345 -1.737 0.555", "H -1.536 1.007 -1.324", "H 1.793 0.654 -1.218", "H 1.091 0.079 1.984"], "the reactants' complex": ["O -1.604 0.786 -1.298", "Si -0.600 -0.313 -1.996", "O -0.823 -0.507 -3.597", "O -0.915 -1.763 -1.362", "O 0.920 0.259 -1.684", "F -0.031 2.110 1.995", "Cl -0.971 -2.210 1.694", "O 1.997 -1.303 1.821", "O 1.810 0.953 0.709", "O -1.850 0.731 1.426", "H -1.524 1.723 -1.541", "H -1.894 0.784 0.437", "H -0.914 -1.912 -0.382", "H 1.672 -0.132 -2.159", "H 2.275 -1.246 2.750", "H 1.091 1.467 1.209", "H 1.068 -1.649 1.843", "H 1.918 0.032 1.194", "H 1.462 0.747 -0.212", "H -0.580 0.206 -4.207", "H -0.915 1.453 1.748", "H -1.593 -0.214 1.613"], "saddle 1": ["O 0.135 0.276 1.669", "Si 0.739 1.212 0.455", "O 1.117 2.795 0.705", "O 2.283 0.536 0.545", "O 0.413 0.769 -1.133", "F -1.236 1.952 0.351", "Cl -2.245 -2.368 -0.345", "O 0.437 -1.797 -1.527", "O -3.060 0.484 -0.136", "O 2.334 -2.163 0.103", "H -0.796 0.416 1.888", "H 0.365 3.405 0.673", "H 2.949 0.923 -0.042", "H -2.752 -0.489 -0.183", "H -0.399 1.144 -1.508", "H 0.438 -0.779 -1.484", "H 2.404 -1.211 0.376", "H -0.455 -2.070 -1.128", "H -2.231 1.145 0.098", "H -3.722 0.546 0.577", "H 1.192 -2.077 -0.860", "H 2.091 -2.649 0.908"], "intermediate 1": ["O -1.575 -0.331 -0.803", "Si -1.124 -1.010 0.702", "O 0.550 -1.079 0.175", "O -1.153 -2.671 0.874", "O -0.668 0.037 1.935", "F -2.777 -0.889 1.198", "Cl 1.370 2.398 -2.540", "O -0.302 -0.017 -2.867", "O 1.300 1.902 2.058", "O 2.131 0.801 -0.097", "H -2.520 -0.146 -0.920", "H 0.777 -1.846 -0.370", "H -2.013 -3.024 1.143", "H -1.417 0.344 2.467", "H -0.851 -0.169 -1.934", "H 1.889 1.361 -0.897", "H 0.296 -0.775 -3.002", "H 0.283 0.816 -2.779", "H 0.574 1.228 2.120", "H 1.867 1.750 2.829", "H 1.447 -0.023 -0.039", "H 1.916 1.344 0.746"], "saddle 2": ["O -1.581 0.016 0.008", "Si -0.796 -1.513 0.301", "O -0.061 -0.854 1.669", "O 0.044 -1.383 -1.188", "O -2.270 -2.303 0.330", "F 0.035 -3.012 0.582", "Cl 3.225 1.534 -0.684", "O 0.820 0.731 -2.176", "O -0.807 2.374 0.523", "O 1.175 1.518 1.590", "H -2.248 -0.008 -0.692", "H 0.497 -1.493 2.137", "H 0.655 -2.111 -1.380", "H -2.196 -3.263 0.440", "H 1.042 0.590 -3.114", "H 0.196 2.058 1.073", "H 1.681 1.010 -1.692", "H 0.469 -0.205 -1.754", "H -1.406 2.791 1.165", "H -1.197 1.444 0.296", "H 0.831 0.582 1.668", "H 1.893 1.498 0.898"], "intermediate 2": ["O -1.485 0.529 0.073", "Si -1.145 -0.461 1.401", "O 0.609 -0.574 0.793", "O -1.204 -2.107 1.190", "O -0.503 0.246 2.758", "F -2.748 -0.354 1.961", "Cl 1.655 2.698 -2.217", "O -0.309 0.505 -2.181", "O 1.029 -1.690 -1.648", "O 1.972 1.622 0.688", "H -2.404 0.835 0.021", "H 0.778 -1.071 -0.048", "H -2.067 -2.502 1.384", "H -1.163 0.531 3.406", "H -0.805 0.561 -1.276", "H 1.884 2.027 -0.212", "H 0.226 -0.349 -2.127", "H 0.363 1.279 -2.216", "H 1.954 -1.759 -1.935", "H 0.617 -2.542 -1.868", "H 1.142 0.293 0.752", "H 1.604 2.281 1.298"], "intermediate 3": ["O -1.698 0.403 -0.060", "Si -1.625 -0.867 1.040", "O -1.642 -0.514 2.656", "O -1.270 -2.373 0.480", "O 0.331 -0.499 1.102", "F -3.276 -1.128 1.010", "Cl 1.677 -2.537 -0.672", "O 1.403 -0.196 -2.700", "O 0.141 1.572 -1.395", "O 1.426 2.001 0.860", "H -2.593 0.612 -0.371", "H 1.106 2.738 1.407", "H -0.368 -2.572 0.150", "H 0.690 0.424 1.094", "H 1.496 -0.989 -2.113", "H 0.741 1.867 -0.646", "H 0.656 0.854 -1.946", "H 0.901 -0.502 -3.472", "H 0.911 -1.051 0.508", "H -0.778 -0.366 3.064", "H -0.624 1.091 -0.912", "H 2.395 2.031 0.916"], "saddle 3": ["O -1.169 1.340 0.554", "Si -2.221 0.084 0.237", "O -1.974 -1.325 1.020", "O -3.064 0.128 -1.173", "O -0.579 -0.562 -1.110", "F -3.464 0.616 1.179", "Cl 0.519 -3.063 0.296", "O 1.405 1.290 0.758", "O 2.027 -0.882 1.894", "O 1.621 1.044 -1.832", "H -1.542 2.047 1.105", "H -1.215 -1.915 0.812", "H -2.571 -0.170 -1.952", "H -0.088 -1.362 -0.801", "H 1.689 0.396 1.216", "H 1.548 1.864 -2.349", "H 0.108 0.074 -1.410", "H 1.656 1.233 -0.217", "H 2.980 -1.066 1.864", "H 1.596 -1.628 1.401", "H 2.349 0.544 -2.235", "H 0.388 1.311 0.743"], "the products' complex": ["O 0.134 1.677 0.761", "Si -0.729 0.674 1.709", "O -2.078 0.131 0.989", "O 0.223 -0.484 2.319", "O 0.751 -1.329 -1.460", "F -1.227 1.496 3.000", "Cl -1.968 -0.206 -2.083", "O 0.519 -2.710 0.750", "O -1.126 2.740 -1.298", "O 2.149 0.636 -0.744", "H 1.534 1.082 -0.110", "H -2.091 -0.008 0.009", "H 0.360 -1.310 1.796", "H -0.161 -0.958 -1.691", "H 1.364 -0.522 -1.179", "H -0.250 -3.304 0.789", "H 0.642 -1.914 -0.641", "H -1.404 1.894 -1.720", "H -0.521 3.154 -1.934", "H -0.330 2.167 0.017", "H 2.919 0.363 -0.219", "H 1.290 -3.270 0.940"], "saddle 4": ["O 0.907 -0.651 0.866", "Si 1.238 0.015 -0.625", "O 2.795 0.261 -1.101", "O 0.023 0.827 -1.371", "O 1.009 -1.436 -1.526", "F 1.580 1.743 0.491", "Cl -2.567 1.706 0.298", "O -1.322 -2.355 -1.454", "O -1.828 -1.340 0.786", "O -0.184 2.799 1.693", "H 1.071 -0.067 1.622", "H -1.049 2.446 1.287", "H -0.691 1.241 -0.843", "H 1.685 -2.121 -1.418", "H -2.190 -0.431 0.652", "H -0.889 -1.179 1.035", "H -0.320 -2.024 -1.539", "H -1.645 -1.981 -0.520", "H -1.321 -3.328 -1.410", "H 3.220 1.037 -0.707", "H 0.644 2.322 1.158", "H -0.164 2.515 2.625"]}, "run_times": ["search by a learned potential (OrbMol-v2) plus a model of solvation, 4 runs (13 to 22 atoms): 117 to 1,216 s each on 16 vCPUs (AMD EPYC, Intel Xeon).", "convergence of saddles, with the descents to their ends, by B3LYP-D4 in C-PCM water, in PySCF, 5 runs (22 atoms): 368 to 603 s each on 8 vCPUs (AMD EPYC, Intel Xeon).", "relaxation of the lowest candidates by B3LYP-D4 in C-PCM water, in PySCF, 5 runs (22 atoms): 251 to 394 s each on 8 vCPUs (AMD EPYC, Intel Xeon).", "vibrations by B3LYP-D4 in C-PCM water, in PySCF, 9 runs (22 atoms): 409 to 543 s each on 16 vCPUs (AMD EPYC, Intel Xeon).", "def2-TZVPD single points in PySCF, in four functionals in SMD water, and in ωB97M-V also in C-PCM and a vacuum, 16 runs (2 to 22 atoms): 11 to 695 s each on 4 vCPUs (AMD EPYC, Intel Xeon).", "search by a learned potential (OrbMol-v2) plus a model of solvation, 4 runs (2 to 9 atoms): 10 to 208 s each on 4 vCPUs (AMD EPYC).", "relaxation of the lowest candidates by B3LYP-D4 in C-PCM water, in PySCF, 10 runs (2 to 13 atoms): 12 to 258 s each on 4 vCPUs (AMD EPYC).", "vibrations by B3LYP-D4 in C-PCM water, in PySCF, 6 runs (2 to 13 atoms): 7 to 188 s each on 4 vCPUs (AMD EPYC)."]}